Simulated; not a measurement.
{"formula": "Cs2NaCdAs2", "space_group": "Ibam", "property": "band gap", "method": {"name": "HSE06, without phonons or spin–orbit coupling", "program": "dft", "known_error": "In our tests HSE06 closed several narrow gaps, of up to 0.3 eV, and an optical one of 0.75 eV. A zero can also be false where the real crystal has a lower symmetry."}, "caution": "The crystal's structure or ground state is in some doubt; see the notes after the results.", "structure": {"cell": {"a": 6.974, "b": 16.37, "c": 6.866}, "sites": [["Cs", "8j", 0.2381, 0.1748, 0], ["Na", "4a", 0, 0, 0.25], ["Cd", "4b", 0.5, 0, 0.25], ["As", "8j", 0.2219, 0.4093, 0]], "relaxed_in": "r²SCAN+rVV10", "starting_structure": "a calculated one from the Alexandria database"}, "values": {"band_gap_eV": 0.0, "sizes_of_the_largest_moments_within_atomic_spheres_μB": {"As": 0.27}}, "ground_state": {"method": "r²SCAN+rVV10", "program": "dft", "energy_above_hull_meV_per_atom": 56, "band_gap_eV": 0.0, "magnetic_order": "ferromagnetic", "kind_of_order_is_decided_in_this_method": false}, "notes_on_the_results": {"notes": ["It isn't counted as a half-metal in HSE06: the majority spin has a gap of 1.75 eV, but the Fermi level lies at or beyond its lower edge.", "The remaining notes are on the crystal's structure and ground state.", "The magnetic order is undecided, since the lowest states are too close to rank with confidence. DFT often gives a metal weak moments that the real one lacks, so this one's may not be real."]}, "run_times": {"this_property": ["HSE06 single point with band energies (12 atoms, 48 k-points, bands at 9 k-points, spin-polarised): 2.0 min on 16 vCPUs (Intel Xeon)."]}}